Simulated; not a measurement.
{"formula": "BaCaVO(PO4)2", "space_group": "P2_1/c", "property": "band gap and magnetic moments under pressure", "method": {"name": "r²SCAN+U (U = 1 eV on V), from cells of slightly less and more volume with the shape and atoms relaxed, at 0 K", "program": "dft", "known_error": "In our tests of r²SCAN on nine mostly stiff crystals without moments, the gap's dE/d ln V was on average 1.0 eV from the measured one and its dE/dP 7 meV per GPa, though a soft crystal's error per GPa can be many times that, and those tests say nothing of a magnet's slopes."}, "notes": ["The remaining notes are on the crystal's structure and ground state.", "r²SCAN+U can choose the wrong magnetic order, or give one to a crystal that really has none.", "A U can give moments to a compound with one d electron that really has none, as it does the metal SrVO₃, and VO₂, whose ions really pair."], "caution": "Some of these results are doubtful; see the notes after them.", "structure": {"cell": {"a": 7.307, "b": 7.053, "c": 14.474, "beta": 101.62}, "sites": [["Ba", "4e", 0.1211, 0.2347, 0.0718], ["Ca", "4e", 0.3114, 0.0193, 0.8395], ["V", "4e", 0.3456, 0.5155, 0.8323], ["P", "4e", 0.038, 0.7235, 0.1994], ["P", "4e", 0.3779, 0.7241, 0.9989], ["O", "4e", 0.0033, 0.6179, 0.6268], ["O", "4e", 0.1359, 0.5482, 0.1744], ["O", "4e", 0.1522, 0.7141, 0.7979], ["O", "4e", 0.1615, 0.1793, 0.2806], ["O", "4e", 0.2387, 0.5599, 0.9753], ["O", "4e", 0.2837, 0.5827, 0.4956], ["O", "4e", 0.4536, 0.5301, 0.7457], ["O", "4e", 0.4785, 0.201, 0.4076], ["O", "4e", 0.4868, 0.7208, 0.915]], "relaxed_in": "r²SCAN+U (U = 1 eV on V)", "starting_structure": "a measured one from the Crystallography Open Database"}, "values": {"gap_slope_with_pressure_meV_per_GPa": -2.2, "gap_slope_with_log_volume_eV": 0.19, "least_direct_gap_slope_with_log_volume_eV": 0.14, "log_moment_slope_with_log_volume": 0.24, "hydrostatic_bulk_modulus_GPa": 84.7}, "ground_state": {"method": "r²SCAN+U", "program": "dft", "energy_above_hull_meV_per_atom": 0, "band_gap_eV": 2.3, "magnetic_order": "ferromagnetic", "kind_of_order_is_decided_in_this_method": false}, "notes_on_the_results": {"notes": ["With 2% less and more volume (steps of 0.02 in ln V), and the shape and atoms relaxed, in the same magnetic order, the pressure changes by +1.78 and −1.61 GPa, which is a bulk modulus of 84.7 GPa. Each 1% of volume changes a by 0.36%, b by 0.29% and c by 0.41%, and the angles too.", "The r²SCAN+U gap changes by −4 meV when squeezed and by +4 meV when stretched, so dE/d ln V is 0.19 eV and dE/dP is −2.2 meV per GPa.", "The least direct gap changes by −3 meV when squeezed and by +3 meV when stretched, so its dE/d ln V is 0.14 eV and its dE/dP is −1.7 meV per GPa.", "The integral of the spin density's size, which is 0.10 μB per atom, changes by −0.47% when squeezed and by +0.47% when stretched, so d ln m/d ln V is 0.24. The net moment doesn't change.", "A slope of under 1 eV in the volume is within the method's error, so even its sign is unsure.", "The remaining notes are on the crystal's structure and ground state.", "The magnetic order is undecided, since the lowest states are too close to rank with confidence."]}, "run_times": {"this_property": ["r²SCAN+U relaxation in a fixed cell, 7 runs (56 atoms, 60 k-points, spin-polarised): from 85 s (3 steps) to 3.7 min (7 steps) on 16 vCPUs (AMD EPYC), summing to 18 min.", "r²SCAN+U single point with band energies, 3 runs (56 atoms, 60 k-points, spin-polarised): from 74 s (bands at 28 k-points) to 84 s (bands at 26 k-points) on 16 vCPUs (AMD EPYC), summing to 3.9 min.", "Together these used 5.9 vCPU-hours."]}}